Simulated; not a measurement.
{"formula": "Ba6IrAu", "space_group": "C2/m", "property": "one free layer's structure and bands, and the energy to peel it off the crystal", "method": {"name": "r²SCAN+rVV10", "program": "dft", "known_error": "In our tests its exfoliation energies lay within the wide scatter of measurements for three crystals and 35% under the one measurement for a fourth, and of gapless layers only graphene has been compared, whose work function it put 0.3 eV too low."}, "notes": ["The layer's values leave out spin–orbit coupling.", "The layer was relaxed with about 14 Å of vacuum between its images, keeping its symmetry, and wasn't tested for distortions or unstable vibrations. Its cell is converged to about 0.3% by its stress, with any steps made between relaxations in fixed cells.", "The space group and the ground state are the bulk crystal's, as are the sizes of the errors in the later notes, though their warnings about the method hold for the layer too."], "caution": "Some of these results are doubtful; see the notes after them.", "structure": {"free_layer": {"layer_group_in_its_standard_setting": "cmmm", "cell": {"a": 7.759, "b": 7.759, "gamma": 105.87}, "columns": ["element", "x", "y", "height_Å"], "atoms": [["Ba", 0.235, 0.235, -2.102], ["Ba", 0.765, 0.765, -2.102], ["Ba", 0.2429, 0.7571, 0.0], ["Ba", 0.7571, 0.2429, 0.0], ["Ba", 0.235, 0.235, 2.102], ["Ba", 0.765, 0.765, 2.102], ["Ir", 0.0, 0.0, 0.0], ["Au", 0.5, 0.5, 0.0]], "relaxed_in": "r²SCAN+rVV10"}, "bulk_crystal": {"cell": {"a": 7.841, "b": 13.635, "c": 7.816, "beta": 107.4}, "sites": [["Ba", "4i", 0.2476, 0, 0.7671], ["Ba", "8j", 0.2288, 0.1553, 0.2414], ["Ir", "2a", 0, 0, 0], ["Au", "2d", 0, 0.5, 0.5]], "relaxed_in": "r²SCAN+rVV10", "starting_structure": "a calculated one from the Alexandria database"}}, "values": {"exfoliation_energy_meV_per_Å2": 35.0, "exfoliation_energy_meV_per_atom": 256, "layer_band_gap_eV": 0.0, "layer_states_at_fermi_level_per_eV_per_atom": 0.87, "layer_work_function_eV": 2.31, "layer_magnetic_order": "none", "layer_thickness_between_outermost_nuclei_Å": 4.2, "layer_strain_when_freed_percent": {"least": -1.9, "greatest": 0.9}, "layer_spacing_in_the_crystal_Å": 6.82, "shortest_contact_between_layers_Å": 4.67}, "ground_state": {"method": "r²SCAN+rVV10", "program": "dft", "energy_above_hull_meV_per_atom": 8, "magnetic_order": "none"}, "notes_on_the_results": {"notes": ["Those differ slightly, which adds to the error of any difference between the runs, and can by itself fail a check.", "The shortest contact between the crystal's layers is Ba–Ba, which may be partly a chemical bond, unlike those in the van der Waals crystals of our tests."]}, "run_times": {"this_property": ["r²SCAN+rVV10 single point, 5 runs (8 atoms, 490 k-points): 20 to 38 s each on 16 vCPUs (AMD EPYC), summing to 2.8 min.", "r²SCAN+rVV10 single point, 3 runs (8 atoms, 49 k-points, cell with vacuum): from 24 s to 2.9 min (spin-polarised) on 16 vCPUs (AMD EPYC), summing to 5.5 min.", "r²SCAN+rVV10 single point (8 atoms, 49 k-points, cell with vacuum): 70 s on 4 vCPUs (AMD EPYC).", "r²SCAN+rVV10 relaxation in a fixed cell, 5 runs (8 atoms, 49 k-points, cell with vacuum): from 59 s (2 steps) to 2.1 min (5 steps) on 16 vCPUs (AMD EPYC), summing to 7.0 min.", "r²SCAN+rVV10 single point with band energies (8 atoms, 49 k-points, bands at 68 k-points, cell with vacuum): 43 s on 16 vCPUs (AMD EPYC).", "Together these used 4.3 vCPU-hours."]}}